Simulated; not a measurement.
{"formula": "Ti2FeCo", "space_group": "P4/mmm", "property": "optical response and colour of a metal", "method": {"name": "r²SCAN", "program": "dft", "known_error": "In our tests on 21 metals, its reflectance near 633 nm missed the measured one by 4 percentage points in the median, but by 19 to 28 in copper, TiN and AuAl₂, and in an earlier test by 38 in VN."}, "notes": ["The spectrum is that of independent particles, without local fields or spin–orbit coupling. The free electrons' damping isn't calculated, but taken as 0.1 eV. The transitions between bands are smeared by 0.1 eV, and their lifetimes, which would smooth peaks and dips, are left out.", "A reflectance is a flat surface's at normal incidence, and the colour is that of its mirror reflection in daylight. They and ε are means over polarisations. The film is free-standing and has that mean ε, and the sunlight is AM1.5G. The sphere is far smaller than the wavelength, and a value for a range is a mean over photon energy.", "These are the figures of the magnetic order that is given, and can change much with that order. The plasma energy and colour can be far off if the moments are false.", "The lowest plasmon is taken as the first energy at which ε₁ rises through zero with an ε₂ under 2, or under 5 if that zero is sharp. The strongest peak of energy loss can lie far higher. Over 8 eV ε₁ often grazes zero, so the plasmon can be many eV wide, and another zero could have counted. Its energy hasn't been tested against measurement.", "The remaining notes are on the crystal's structure and ground state.", "r²SCAN puts the magnetic metals Cr, Fe and Co too low in energy beside many of their compounds, so one that has been made can seem unstable, most of all where that element is among its competing phases.", "r²SCAN can give a metal moments that are too large, or that the real one lacks, and can choose the wrong order."], "values": {"unscreened_plasma_energy_of_free_electrons_eV": 4.85, "polarisation_of_plasmon_and_onset": "none, as they are those of the mean ε", "lowest_plasmon_eV": 15.81, "interband_onset_eV": null, "reflectance_percent": {"450 nm": 52, "550 nm": 52, "633 nm": 54, "650 nm": 54}, "permittivity_at_633_nm": {"ε1": 7.6, "ε2": 25}, "interband_ε2": {"0.5 eV": 15, "0.75 eV": 17, "1 eV": 20, "1.25 eV": 19, "1.5 eV": 22, "2 eV": 24, "3 eV": 23, "5 eV": 10}, "colour_CIELAB": {"L*": 77, "a*": 1, "b*": 0, "C*": 1}, "sunlight_absorbed_by_an_opaque_piece_percent": 46, "daylight_through_a_10_nm_film_percent": 19, "width_of_hyperbolic_range_eV": 0.0, "absorption_of_a_small_sphere_in_water_um2_per_um3": {"400 to 700 nm": 9.4, "700 to 1350 nm": 4.7}, "mean_interband_ε2_from_800_to_2500_nm": 18}, "structure": {"cell": {"a": 4.221, "c": 2.98}, "sites": [["Ti", "2e", 0, 0.5, 0.5], ["Fe", "1a", 0, 0, 0], ["Co", "1c", 0.5, 0.5, 0]], "relaxed_in": "r²SCAN", "starting_structure": "a calculated one from the Alexandria database"}, "ground_state": {"method": "r²SCAN", "program": "dft", "energy_above_hull_meV_per_atom": 2, "magnetic_order": "ferrimagnetic"}, "notes_on_the_results": {"notes": ["The free electrons' plasma energy is 4.85 eV (4.8 across c and 4.9 along c). The mean ε₁ first rises through zero at 0.90 eV, but with an ε₂ of 23 that is too damped to count as a plasmon. The lowest zero that is sharp, or has little loss, is the plasmon at 15.81 eV.", "Up to 8 eV, the mean ε₂ of the transitions between bands has local peaks of 27 at 1.8 eV and 3.7 at 7.1 eV. It is already over 1 at 0.3 eV, the lowest energy that is looked at, so no onset is given. A clear window, in which it stays under 1 just above the plasmon, is looked for only where the plasmon lies under 5 eV.", "The absorption of a small sphere of it in water has no strong, clear peak between 0.5 and 5 eV, but rises to 46 μm² per μm³ by 5 eV. The sphere's plasmon needs ε₁ near −3.5 and a small ε₂.", "From 3.54 eV to 3.68 eV, ε₁ is negative for one polarisation and positive for another. But to count as hyperbolic it has to be larger in size than ε₂ in both, and no such range is 0.05 eV wide. Within that stretch it comes nearest at 3.58 eV, where ε is −0.91 + 25i across c and 0.61 + 22i along c."]}, "run_times": {"this_property": ["r²SCAN single point with independent-particle optics (4 atoms, 3,872 k-points, 1,936-point k-mesh for the optics, 69 bands, k·p interpolation between the k-points, spin-polarised): 2.5 min on 4 vCPUs (Intel Xeon)."]}}